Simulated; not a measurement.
{"formula": "TiTaW14", "space_group": "Cmmm", "property": "optical response and colour of a metal", "method": {"name": "r²SCAN", "program": "dft", "known_error": "In our tests on 21 metals, its reflectance near 633 nm missed the measured one by 4 percentage points in the median, but by 19 to 28 in copper, TiN and AuAl₂, and in an earlier test by 38 in VN."}, "notes": ["The spectrum is that of independent particles, without local fields or spin–orbit coupling. The free electrons' damping isn't calculated, but taken as 0.1 eV. The transitions between bands are smeared by 0.1 eV, and their lifetimes, which would smooth peaks and dips, are left out.", "A reflectance is a flat surface's at normal incidence, and the colour is that of its mirror reflection in daylight. They and ε are means over polarisations. The film is free-standing and has that mean ε, and the sunlight is AM1.5G. The sphere is far smaller than the wavelength, and a value for a range is a mean over photon energy.", "The lowest plasmon is taken as the first energy at which ε₁ rises through zero with an ε₂ under 2, or under 5 if that zero is sharp."], "structure": {"cell": {"a": 6.344, "b": 8.981, "c": 8.973}, "sites": [["Ti", "2a", 0, 0, 0], ["Ta", "2b", 0.5, 0, 0], ["W", "2c", 0.5, 0, 0.5], ["W", "2d", 0, 0, 0.5], ["W", "4e", 0.25, 0.25, 0], ["W", "4f", 0.25, 0.25, 0.5], ["W", "8n", 0, 0.2493, 0.2498], ["W", "8o", 0.2493, 0, 0.2538]], "relaxed_in": "r²SCAN", "starting_structure": "a calculated one from the Alexandria database"}, "values": {"unscreened_plasma_energy_of_free_electrons_eV": 5.98, "least_unscreened_plasma_energy_over_polarisations_eV": 5.83, "polarisation_of_plasmon_and_onset": "none, as they are those of the mean ε", "lowest_plasmon_eV": null, "interband_onset_eV": null, "reflectance_percent": {"450 nm": 52, "550 nm": 54, "633 nm": 58, "650 nm": 59}, "permittivity_at_633_nm": {"ε1": -1.6, "ε2": 25}, "interband_ε2": {"0.5 eV": 46, "0.75 eV": 33, "1 eV": 36, "1.25 eV": 35, "1.5 eV": 32, "2 eV": 24, "3 eV": 20, "5 eV": 21}, "plasmonic_quality_−ε1/ε2_at_633_nm": 0.06, "colour_CIELAB": {"L*": 79, "a*": 2, "b*": 3, "C*": 3}, "sunlight_absorbed_by_an_opaque_piece_percent": 37, "daylight_through_a_10_nm_film_percent": 19, "width_of_hyperbolic_range_eV": 0.0, "absorption_of_a_small_sphere_in_water_um2_per_um3": {"400 to 700 nm": 11, "700 to 1350 nm": 4.2}, "mean_interband_ε2_from_800_to_2500_nm": 35}, "ground_state": {"method": "r²SCAN", "program": "dft", "energy_above_hull_meV_per_atom": 10, "magnetic_order": "none"}, "notes_on_the_results": {"notes": ["The free electrons' plasma energy is 5.98 eV (6.1 along a, 5.8 along b and 6.0 along c). The mean ε₁ first rises through zero at 2.17 eV, but with an ε₂ of 22 that is too damped to count as a plasmon. The mean ε has no plasmon up to 24 eV.", "Up to 8 eV, the mean ε₂ of the transitions between bands has a local peak of 24 at 5.5 eV. It is already over 1 at 0.3 eV, the lowest energy that is looked at, so no onset is given.", "The absorption of a small sphere of it in water has no strong, clear peak between 0.5 and 5 eV, but rises to 24 μm² per μm³ by 5 eV. The sphere's plasmon needs ε₁ near −3.5 and a small ε₂.", "From 5.20 eV to 5.30 eV, ε₁ is negative for one polarisation and positive for another. But to count as hyperbolic it has to be larger in size than ε₂ in both, and no such range is 0.05 eV wide. Within that stretch it comes nearest at 5.25 eV, where ε is 0.56 + 23i along a, −0.55 + 22i along b and 0.52 + 22i along c."]}, "run_times": {"this_property": ["r²SCAN single point with independent-particle optics (16 atoms, 256 k-points, 270 bands, k·p interpolation between the k-points): 2.3 min on 16 vCPUs (AMD EPYC)."]}}